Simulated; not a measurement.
{"formula": "Zr2AgC", "space_group": "R-3m", "property": "optical response and colour of a metal", "method": {"name": "r²SCAN", "program": "dft", "known_error": "In our tests on 21 metals, its reflectance near 633 nm missed the measured one by 4 percentage points in the median, but by 19 to 28 in copper, TiN and AuAl₂, and in an earlier test by 38 in VN."}, "notes": ["The spectrum is that of independent particles, without local fields or spin–orbit coupling. The free electrons' damping isn't calculated, but taken as 0.1 eV. The transitions between bands are smeared by 0.1 eV, and their lifetimes, which would smooth peaks and dips, are left out.", "A reflectance is a flat surface's at normal incidence, and the colour is that of its mirror reflection in daylight. They and ε are means over polarisations. The film is free-standing and has that mean ε, and the sunlight is AM1.5G. The sphere is far smaller than the wavelength, and a value for a range is a mean over photon energy. The dip is the lowest clear local minimum from 390 to 750 nm, and its place is only rough.", "r²SCAN puts the filled d bands of Ag too high, so any transitions from them begin too low, in a true metal by some tenths of an eV. These are the figures of the magnetic order that is given, and can change much with that order. The plasma energy and colour can be far off if the moments are false.", "The lowest plasmon is taken as the first energy at which ε₁ rises through zero with an ε₂ under 2, or under 5 if that zero is sharp. The strongest peak of energy loss can lie far higher. Over 8 eV ε₁ often grazes zero, so the plasmon can be many eV wide, and another zero could have counted. Its energy hasn't been tested against measurement."], "caution": "The crystal's structure or ground state is in some doubt; see the notes after the results.", "structure": {"cell": {"a": 3.319, "c": 21.893}, "sites": [["Zr", "6c", 0, 0, 0.2247], ["Ag", "3a", 0, 0, 0], ["C", "3b", 0, 0, 0.5]], "relaxed_in": "r²SCAN", "starting_structure": "a calculated one from the Alexandria database"}, "values": {"unscreened_plasma_energy_of_free_electrons_eV": 3.33, "least_unscreened_plasma_energy_over_polarisations_eV": 2.3, "polarisation_of_plasmon_and_onset": "across c", "lowest_plasmon_eV": 13.75, "interband_onset_eV": null, "reflectance_percent": {"450 nm": 38, "550 nm": 32, "633 nm": 48, "650 nm": 51}, "permittivity_at_633_nm": {"ε1": -2.3, "ε2": 9.1}, "dip_in_reflectance": {"wavelength_nm": 540, "reflectance_percent": 32}, "interband_ε2": {"0.5 eV": 47, "0.75 eV": 37, "1 eV": 34, "1.25 eV": 37, "1.5 eV": 19, "2 eV": 8.6, "3 eV": 11, "5 eV": 8.6}, "plasmonic_quality_−ε1/ε2_at_633_nm": 0.25, "colour_CIELAB": {"L*": 67, "a*": 13, "b*": -1, "C*": 13}, "sunlight_absorbed_by_an_opaque_piece_percent": 47, "daylight_through_a_10_nm_film_percent": 47, "width_of_hyperbolic_range_eV": 0.0, "absorption_of_a_small_sphere_in_water_um2_per_um3": {"400 to 700 nm": 19, "700 to 1350 nm": 5.6}, "mean_interband_ε2_from_800_to_2500_nm": 34}, "ground_state": {"method": "r²SCAN", "program": "dft", "energy_above_hull_meV_per_atom": 73, "magnetic_order": "ferromagnetic", "kind_of_order_is_decided_in_this_method": false}, "notes_on_the_results": {"notes": ["The free electrons' plasma energy is 3.33 eV (3.7 across c and 2.3 along c). The plasmon is given for light polarised across c, where the crystal conducts best. That polarisation's ε₁ first rises through zero at 0.95 eV, but with an ε₂ of 40 that is too damped to count as a plasmon. The lowest zero that is sharp, or has little loss, is the plasmon at 13.75 eV.", "Up to 8 eV, the mean ε₂ of the transitions between bands has a local peak of 12 at 2.9 eV. For light polarised across c, the ε₂ of the transitions between bands is already over 1 at 0.3 eV, the lowest energy that is looked at, so no onset is given. A clear window, in which it stays under 1 just above the plasmon, is looked for only where the plasmon lies under 5 eV.", "At 633 nm, by axis, ε is −3.8 + 8.1i across c and 0.66 + 11i along c. Depending on the polarisation, it reflects 51% across c and 43% along c, a contrast of 8 points.", "Between 0.5 and 5 eV, a small sphere of it in water absorbs with its most prominent peak at 2.09 eV, where its cross-section for each volume is 25 μm² per μm³ and ε is −1.4 + 7.2i for the polarisation that absorbs most. By 5 eV that cross-section has risen further, to 55. The sphere's plasmon needs ε₁ near −3.5 and a small ε₂.", "From 4.54 eV to 5.22 eV, ε₁ is negative for one polarisation and positive for another, and that is the widest of several such stretches. But to count as hyperbolic it has to be larger in size than ε₂ in both, and no such range is 0.05 eV wide. Within that stretch it comes nearest at 4.88 eV, where ε is −1.4 + 8.0i across c and 5.9 + 9.7i along c.", "The remaining notes are on the crystal's structure and ground state.", "Another structure of this formula, one from OQMD in space group Cmcm, lies 71 meV per atom below the crystal.", "The magnetic order is undecided, since a rougher run with opposed spins, which are slight within the atomic spheres, ended near or below parallel spins and wasn't followed up. DFT often gives a metal weak moments that the real one lacks, so this one's may not be real."]}, "run_times": {"this_property": ["r²SCAN single point with independent-particle optics (4 atoms, 3,200 k-points, 56 bands, k·p interpolation between the k-points, spin-polarised): 41 s on 16 vCPUs (Intel Xeon)."]}}